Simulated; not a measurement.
{"formula": "C6H6N2O8U", "space_group": "Pc", "property": "Bader charges", "method": {"name": "r²SCAN+rVV10, with Bader's analysis of the density", "program": "our DFT code", "known_error": "In our tests on over 100 crystals, our DFT code's and VASP's mean charges of an element differed by 0.01 e in the median, and by about 0.3 e at most, in perchlorates, where our DFT code's match a calculation with all the electrons."}, "notes": ["Sites are numbered by element in the order of the structure's list, and are given only where an element's atoms differ by 0.05 e or more.", "A Bader charge is not an oxidation state: in a salt it's usually smaller, and in an alloy it also counts how the atoms share the space.", "Our own script averages the atoms' charges, and gives any maximum of the density on a bond between two like atoms of a non-metal or metalloid to those atoms.", "The values leave out spin–orbit coupling.", "The remaining notes are on the crystal's structure and ground state.", "Where empty 5f levels set the gap, that in r²SCAN+rVV10 can be far narrower than a hybrid functional's, and we haven't tested it against measurement.", "With spin–orbit coupling a gap in r²SCAN+rVV10 is usually too narrow, so it needn't be nearer the real one than the gap without."], "structure": {"cell": {"a": 5.319, "b": 6.225, "c": 14.466, "beta": 99.02}, "sites": [["U", "2a", -0.0072, 0.1988, -0.0005], ["C", "2a", 0.0677, 0.3045, 0.7827], ["C", "2a", 0.2048, 0.0953, 0.7915], ["C", "2a", 0.3156, 0.2068, 0.3775], ["C", "2a", 0.3531, 0.03, 0.7255], ["C", "2a", 0.3682, 0.1529, 0.6362], ["C", "2a", 0.4705, 0.2688, 0.3129], ["O", "2a", 0.0914, 0.4183, 0.7144], ["O", "2a", 0.1843, 0.1156, 0.5686], ["O", "2a", 0.2867, 0.3362, 0.0294], ["O", "2a", 0.5549, 0.2661, 0.6334], ["O", "2a", 0.7014, 0.0598, 0.9692], ["O", "2a", 0.8161, 0.4405, 0.5113], ["O", "2a", 0.8933, 0.231, 0.1522], ["O", "2a", 0.9436, 0.351, 0.8484], ["N", "2a", 0.1886, 0.0219, 0.3678], ["N", "2a", 0.4916, 0.1491, 0.2383], ["H", "2a", 0.3037, 0.3021, 0.4392], ["H", "2a", 0.5853, 0.4136, 0.3231], ["H", "2a", 0.6852, 0.4015, 0.55], ["H", "2a", 0.7295, 0.1981, 0.1754], ["H", "2a", 0.9512, 0.3361, 0.531], ["H", "2a", 0.9616, 0.3675, 0.1844]], "relaxed_in": "r²SCAN+rVV10", "starting_structure": "a measured one from the Crystallography Open Database"}, "values": {"mean_charges_e": {"U": 3.09, "C": 0.99, "O": -1.16, "N": -1.3, "H": 0.48}, "charges_of_unlike_sites_e": {"C1": 1.77, "C2": 0.57, "C3": 0.59, "C4": 0.59, "C5": 1.81, "C6": 0.59, "O1": -1.24, "O2": -1.26, "O3": -0.91, "O4": -1.23, "O5": -0.91, "O6": -1.24, "O7": -1.28, "O8": -1.24, "H1": 0.13, "H2": 0.15, "H3": 0.66, "H4": 0.64, "H5": 0.63, "H6": 0.66}, "mean_basin_volumes_Å3": {"U": 14.9, "C": 7.2, "O": 16.3, "N": 14.4, "H": 2.9}}, "ground_state": {"method": "r²SCAN+rVV10", "program": "our DFT code", "energy_above_hull_meV_per_atom": 168, "magnetic_order": "none"}, "run_times": {"this_property": ["Our DFT code, r²SCAN+rVV10 single point with Bader charges (46 atoms, 80 k-points): 49 s on 16 vCPUs (AMD EPYC)."]}}